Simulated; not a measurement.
{"formula": "La2O3", "space_group": "P-3m1", "property": "lattice thermal conductivity", "of": {"temperature_K": 300}, "method": {"name": "the phonons' Boltzmann equation with three-phonon, four-phonon and isotope scattering, and wave-like tunnelling between branches, on forces from r²SCAN", "program": "The DFT code, phono3py 4.13 and FourPhonon 1.3, with our own scripts for the force constants", "known_error": "In our test of r²SCAN near 300 K on 44 crystals that are bonded in three dimensions, it lay typically 13% above single crystals' measured values and 50% above polycrystals', and one in ten was off by a factor of 2."}, "notes": ["The conductivity is a mean over directions, for the perfect lattice as it is at 0 K, whether or not that survives to this temperature.", "The force constants were fitted to the forces in 114 randomly displaced supercells, with Born charges found by perturbation theory with r²SCAN.", "The strongest bonds set the cubic forces' share, which says little of a loosely held atom.", "The carriers' medians are weighted by the heat that each mode carries, and that of the free path needn't be the product of the other two. These medians follow whichever modes still carry the heat, so more scattering can raise them.", "Branches are counted from the lowest at each wavevector.", "The phonons' mesh has 2,475 wavevectors, and a listed mode's share of the heat is that of all its equivalent wavevectors together. The modes nearest Γ also stand for the longer waves that the mesh misses, so their shares, and those of the lowest frequencies, depend on the mesh. The four-phonon rates are sampled at random, so the lifetime and share of a mode that is scattered mostly that way can be far off.", "Tunnelling between branches is in the conductivity, and is left out of the shares of the heat and of the medians. Tunnelling isn't calculated again for any figure in grains, with one isotope or without four-phonon scattering.", "The grains' walls are taken to scatter every phonon.", "Wavevectors q are in the reciprocal axes of the conventional cell.", "The remaining notes are on the crystal's structure and ground state.", "The gap in r²SCAN is typically 20 to 30% too narrow, by our tests."], "values": {"conductivity_W_per_m_K": 4.1, "conductivity_by_axis_W_per_m_K": {"a": 4.1, "b": 4.1, "c": 4.0}, "isotopically_pure_conductivity_W_per_m_K": 4.1, "conductivity_in_100_nm_grains_W_per_m_K": 3.2, "lattice_thermal_diffusivity_mm2_per_s": 1.9, "isochoric_heat_capacity_MJ_per_m3_K": 2.18, "heat_carriers": {"median_free_path_nm": 12, "median_speed_km_per_s": 3.0, "median_lifetime_ps": 4.3, "percent_of_heat_capacity_that_carries_half_the_heat": 1.9}, "frequency_below_which_heat_is_carried_cm-1": {"50%": 64, "90%": 248}, "percent_of_heat_by_frequency_cm-1": {"0 to 50": 39, "50 to 100": 28, "100 to 150": 12, "150 to 200": 5, "200 to 250": 6, "250 to 300": 2, "300 to 350": 4, "over 350": 3}, "percent_of_heat_by_branch": {"1": 21, "2": 31, "3": 18, "4": 4, "5": 7, "6": 3, "7 to 15": 16}, "modes_that_carry_the_most_heat": [{"branch": 1, "at": "q = (0, 1/15, 1/11)", "equivalent_wavevectors": 6, "frequency_cm-1": 23, "speed_km_per_s": 3.4, "lifetime_ps": 76, "percent_of_heat": 4.4}, {"branch": 2, "at": "q = (0, 1/15, 1/11)", "equivalent_wavevectors": 6, "frequency_cm-1": 29, "speed_km_per_s": 3.4, "lifetime_ps": 68, "percent_of_heat": 4.1}, {"branch": 3, "at": "q = (1/15, 0, 0)", "equivalent_wavevectors": 6, "frequency_cm-1": 37, "speed_km_per_s": 5.8, "lifetime_ps": 16, "percent_of_heat": 3.3}, {"branch": 1, "at": "q = (1/15, 0, 0)", "equivalent_wavevectors": 6, "frequency_cm-1": 17, "speed_km_per_s": 3.2, "lifetime_ps": 45, "percent_of_heat": 2.9}, {"branch": 3, "at": "q = (1/15, 0, 1/11)", "equivalent_wavevectors": 6, "frequency_cm-1": 49, "speed_km_per_s": 5.9, "lifetime_ps": 13, "percent_of_heat": 2.2}, {"branch": 2, "at": "q = (1/15, 1/15, 1/11)", "equivalent_wavevectors": 12, "frequency_cm-1": 36, "speed_km_per_s": 3.7, "lifetime_ps": 18, "percent_of_heat": 2.0}, {"branch": 2, "at": "q = (1/15, 0, 0)", "equivalent_wavevectors": 6, "frequency_cm-1": 19, "speed_km_per_s": 3.3, "lifetime_ps": 28, "percent_of_heat": 1.9}, {"branch": 3, "at": "q = (0, 0, 1/11)", "equivalent_wavevectors": 2, "frequency_cm-1": 22, "speed_km_per_s": 4.5, "lifetime_ps": 50, "percent_of_heat": 1.6}], "heat_capacity_weighted_anharmonic_linewidth_percent_of_frequency": 3.8, "cubic_forces_at_classical_thermal_displacements_percent_of_harmonic": 15, "four_phonon_percent_of_heat_carrying_phonons_scattering": 16, "tunnelling_percent_of_conductivity": 7}, "structure": {"cell": {"a": 3.935, "c": 6.126}, "sites": [["La", "2d", "1/3", "2/3", 0.2461], ["O", "1a", 0, 0, 0], ["O", "2d", "1/3", "2/3", 0.6461]], "relaxed_in": "r²SCAN", "starting_structure": "a calculated one from the Materials Project"}, "ground_state": {"method": "r²SCAN", "program": "dft", "energy_above_hull_meV_per_atom": 0, "magnetic_order": "none"}, "notes_on_the_results": {"notes": ["The conductivity would be 19% higher without four-phonon scattering, and unchanged in the relaxation-time approximation.", "Our own correction for the longest sound waves, which phono3py's mesh samples poorly, gives 9% of the conductivity.", "A separate calculation of its harmonic spectrum, by frozen waves, found no imaginary mode at its own wavevectors."]}, "run_times": {"this_property": ["Drawing of randomly displaced supercells: 1 s on 4 vCPUs (AMD EPYC).", "r²SCAN single point, 118 runs: from 10 s (20 atoms, 8 k-points) to 46 s (30 atoms, 18 k-points) on 4 vCPUs, summing to 41 min.", "r²SCAN DFPT permittivity and Born charges with their ground state (5 atoms, 144 k-points): 37 s on 4 vCPUs (Intel Xeon).", "phono3py and FourPhonon, phonon Boltzmann transport with three-phonon scattering and randomly sampled four-phonon processes, after a fit of force constants to given forces (5 atoms, 2,475 three-phonon q-points): 2.5 min on 16 vCPUs (AMD EPYC).", "Together these used 3.5 vCPU-hours."]}}